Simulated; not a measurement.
{"formula": "BiInSe3", "space_group": "Pnma", "property": "refractive index and optical absorption", "method": {"name": "r²SCAN+rVV10 by independent particles, moved to HSE06's gap, without excitons, local fields, phonons or spin–orbit coupling", "program": "dft", "known_error": "In our tests on 54 crystals with direct gaps over 1.2 eV, it missed the refractive index measured below the gap by 3% on average, while Abbe numbers were about a quarter too high, and absorption near the edge was often only half the measured."}, "notes": ["If p, d or f levels of Bi form a band edge, spin–orbit coupling mixes them, which can brighten a weak or forbidden transition, though not one that parity forbids, and can shrink the spread between polarisations.", "The onsets share the error of HSE06's gap. In our tests on 56 compounds of Tl, Pb or Bi, HSE06 without spin–orbit coupling missed the measured gap by 0.5 eV on average, and was usually too wide.", "The remaining notes are on the crystal's structure and ground state.", "Without spin–orbit coupling, the gap in r²SCAN+rVV10 of a compound of Pb, Bi or Po can be far wider than the real one, as it is in PbTe and Bi₂Te₃.", "With spin–orbit coupling a gap in r²SCAN+rVV10 is usually too narrow, so it needn't be nearer the real one than the gap without."], "caution": "Some of these results are doubtful; see the notes after them.", "values": {"refractive_index_at_long_wavelengths": 3.32, "electronic_permittivity": 11.0, "refractive_index_at_589_nm": 4.24, "refractive_index_at_589_nm_by_polarisation": {"along a": 4.15, "along b": 4.22, "along c": 4.36}, "birefringence_at_long_wavelengths": 0.194, "birefringence_at_589_nm": 0.214, "abbe_number": null, "onset_of_direct_absorption_at_1_per_μm_eV": 1.98, "onset_above_band_gap_eV": 0.25, "onset_of_direct_absorption_at_10_per_μm_eV": 2.36, "direct_absorption_at_589_nm_per_μm": 4.3, "efficiency_of_an_ideal_solar_cell_0.5_μm_thick_by_direct_absorption_percent": 19.7}, "structure": {"cell": {"a": 9.821, "b": 4.073, "c": 13.677}, "sites": [["Bi", "4c", 0.0224, 0.25, 0.1474], ["In", "4c", 0.1523, 0.25, 0.5446], ["Se", "4c", -0.0003, 0.25, 0.3822], ["Se", "4c", 0.1634, 0.25, 0.9716], ["Se", "4c", 0.3023, 0.25, 0.7094]], "relaxed_in": "r²SCAN+rVV10", "starting_structure": "a calculated one from the Alexandria database"}, "ground_state": {"method": "r²SCAN+rVV10", "program": "dft", "energy_above_hull_meV_per_atom": 0, "magnetic_order": "none"}, "notes_on_the_results": {"notes": ["Every transition is moved up by 0.38 eV, which makes the least direct gap 1.93 eV, as in HSE06. The band gap in HSE06 is 1.73 eV, and without phonons nothing is absorbed between the two.", "The transition across r²SCAN+rVV10's least direct gap, at Γ, is forbidden or nearly so: its Kane energy 2|p|²/m is under 0.01 eV. The first transition at that point whose mean Kane energy is 1 eV or more lies 0.10 eV higher.", "Some polarisation reaches 1 per μm at 1.93 eV, and at 2.10 eV all of them do, a spread of 0.17 eV. By axis, it is first reached at 2.04 eV along a, 2.10 eV along b and 1.93 eV along c.", "Up to 9 eV, the mean ε₂, smoothed, has peaks of 21 at 3.8 eV and 5.6 at 6.8 eV.", "Light of 589 nm lies above the direct gap, so the index there is the real part of a complex one, which we haven't tested and which can change fast with the wavelength. The mean index rises by 0.7223 from 656 to 486 nm, for an Abbe number of 4.5, which doesn't count, since the crystal absorbs at or near those wavelengths.", "Sunlight (AM1.5G) offers 21.7 mA/cm² above the band gap of 1.73 eV, of which a film 500 nm thick on a mirror, with no reflection at its front, absorbs 15.0 by direct transitions. With only the radiative loss of a perfect absorber with that gap, a film's efficiency would be 19.7%.", "Spin–orbit coupling, which is left out, narrows the least direct gap by 0.42 eV, and may move the onsets by as much. The absorption at 589 nm could then be much stronger. A solar cell's efficiency could be far from this one.", "The remaining notes are on the crystal's structure and ground state.", "The ground state's band edges weren't searched for again with spin–orbit coupling, so its gap with that may be too wide."]}, "run_times": {"this_property": ["HSE06 single point with band energies (20 atoms, 32 k-points, bands at 6 k-points): 71 s on 32 vCPUs (AMD EPYC).", "r²SCAN+rVV10 single point with independent-particle optics, 2 runs (20 atoms, 36 k-points): 60 s (1 k-point for the optics, 37 empty bands) and 20 min (98 empty bands) on 4 vCPUs (AMD EPYC).", "Together these used 2.0 vCPU-hours."]}}